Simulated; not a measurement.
{"formula": "Sc5Ni4Ge4Si2", "space_group": "Immm", "property": "electric field gradients and quadrupole couplings", "method": {"name": "r²SCAN", "program": "our DFT code", "known_error": "In our tests on 74 crystals, 83 quadrupole couplings of various elements lay typically 10% from the measured ones, and within 25% four times in five, though small ones can be far off."}, "notes": ["The gradients are for atoms at rest. Vzz is the tensor's principal value of largest size. A coupling is the size of eQVzz/h, for the isotope's tabulated quadrupole moment Q (Stone, IAEA, INDC(NDS)-0833, 2021). A site's number counts its element's sites in the structure's order.", "The gradient at Ni is less sure than the known error says. In our repeats of gradients over 0.3 × 10²¹ V/m² that passed our other checks, our DFT code's and VASP's sizes differed by over a quarter at 17 of 48 sites of Ni and 12 of 44 of Ir, against 4% of all others."], "caution": "Some of these results are doubtful; see the notes after them.", "structure": {"cell": {"a": 3.942, "b": 9.197, "c": 13.11}, "sites": [["Sc", "2a", 0, 0, 0], ["Sc", "4h", 0, 0.1686, 0.5], ["Sc", "4i", 0, 0, 0.2729], ["Ni", "8l", 0, 0.2745, 0.1703], ["Ge", "8l", 0, 0.3632, 0.3488], ["Si", "4j", 0.5, 0, 0.409]], "relaxed_in": "r²SCAN", "starting_structure": "a calculated one, made by putting other elements into a structure from the Materials Project or the Crystallography Open Database and relaxing it with the learned potential PET-OMat"}, "values": {"sites": {"Sc1": {"Vzz_1e21_V_per_m2": -1.46, "asymmetry": 0.72, "Vzz_axis": "along a", "isotope": "45Sc", "quadrupole_coupling_size_MHz": 7.75, "highest_NQR_line_MHz": 1.57}, "Sc2": {"Vzz_1e21_V_per_m2": 2.17, "asymmetry": 0.08, "Vzz_axis": "along a", "isotope": "45Sc", "quadrupole_coupling_size_MHz": 11.5, "highest_NQR_line_MHz": 2.47}, "Sc3": {"Vzz_1e21_V_per_m2": -0.46, "asymmetry": 0.98, "isotope": "45Sc", "quadrupole_coupling_size_MHz": 2.43, "highest_NQR_line_MHz": 0.468}, "Ni": {"Vzz_1e21_V_per_m2": 3.53, "asymmetry": 0.48, "isotope": "61Ni", "quadrupole_coupling_size_MHz": 13.8, "highest_NQR_line_MHz": 7.18}, "Ge": {"Vzz_1e21_V_per_m2": 7.81, "asymmetry": 0.56, "isotope": "73Ge", "quadrupole_coupling_size_MHz": 37.0, "highest_NQR_line_MHz": 6.01}, "Si": {"Vzz_1e21_V_per_m2": 2.08, "asymmetry": 0.05}}}, "ground_state": {"method": "r²SCAN", "program": "our DFT code", "energy_above_hull_meV_per_atom": 49, "magnetic_order": "none"}, "notes_on_the_results": {"notes": ["At Ni, Ge and Si, a coarser mesh of k-points may change the gradient by up to a quarter, or by 0.04 × 10²¹ V/m² where it is small.", "Where the asymmetry is near 1, Vzz's sign and axis say little."]}, "run_times": {"this_property": ["Our DFT code, r²SCAN single point with electric field gradients, 2 runs (15 atoms): 16 s (432 k-points) and 25 s (864 k-points) on 16 vCPUs (AMD EPYC)."]}}